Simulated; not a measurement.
{"formula": "Li2SrSiO4", "space_group": "P3_121", "property": "Raman spectrum", "method": {"name": "harmonic modes at Γ, from force constants, Born charges and Raman tensors by perturbation theory in r²SCAN, with Placzek's formula for a powder's areas at 532 nm and 300 K, off resonance", "program": "The DFT code, with our own scripts for the modes, their symmetries and their areas", "known_error": "In our tests on 40 insulators, half of 110 measured Raman lines were met within 1.4%, and nine in ten within 7%; the line of largest area was the one that is measured strongest in 8 of 10 crystals (whose spectra we took from memory), and no efficiency was set against a measured one."}, "notes": ["Strongest means of largest area. Widths aren't calculated, and a narrow line may stand taller.", "Only a few kinds of bond are examined in naming a mode's motion, so it may also stretch others.", "Stability away from Γ wasn't calculated.", "The remaining notes are on the crystal's structure and ground state.", "The gap in r²SCAN is typically 20 to 30% too narrow, by our tests."], "structure": {"cell": {"a": 5.014, "c": 12.435}, "sites": [["Li", "6c", 0.0724, 0.4093, 0.4208], ["Sr", "3a", 0.4178, 0, "1/3"], ["Si", "3b", 0.2778, 0, "5/6"], ["O", "6c", 0.0352, 0.4856, 0.0602], ["O", "6c", 0.0679, 0.7612, 0.4963]], "relaxed_in": "r²SCAN", "starting_structure": "a calculated one from the Materials Project"}, "values": {"lines_allowed_by_symmetry": 34, "strongest_line_cm-1": 816, "strongest_line_percent_of_area": 52, "strongest_line_efficiency_1e-9_per_cm_per_sr": 34, "total_efficiency_1e-9_per_cm_per_sr": 66, "lines": [{"frequency_cm-1": 96, "symmetry": "A1", "area_percent_of_strongest": 4, "kinetic_energy_and_motion": "Sr 66%, O 21%"}, {"frequency_cm-1": 98, "symmetry": "E", "area_percent_of_strongest": 1, "kinetic_energy_and_motion": "Sr 71%, O 17%"}, {"frequency_cm-1": 152, "symmetry": "E", "area_percent_of_strongest": 2, "kinetic_energy_and_motion": "Sr 77%, O 15%"}, {"frequency_cm-1": 169, "symmetry": "A1", "area_percent_of_strongest": 2, "kinetic_energy_and_motion": "O 46%, Sr 32%, Si 20%; shifts SiO₄ groups"}, {"frequency_cm-1": 174, "symmetry": "E", "area_percent_of_strongest": "<1", "kinetic_energy_and_motion": "Sr 40%, O 39%"}, {"frequency_cm-1": 188, "symmetry": "E", "area_percent_of_strongest": "<1", "kinetic_energy_and_motion": "O 44%, Sr 37%, Si 15%"}, {"frequency_cm-1": 208, "symmetry": "E", "area_percent_of_strongest": "<1", "kinetic_energy_and_motion": "O 80%; turns SiO₄ groups"}, {"frequency_cm-1": 237, "symmetry": "A1", "area_percent_of_strongest": 2, "kinetic_energy_and_motion": "O 94%; turns SiO₄ groups"}, {"frequency_cm-1": 249, "symmetry": "E", "area_percent_of_strongest": "<1", "kinetic_energy_and_motion": "O 49%, Si 28%; shifts SiO₄ groups"}, {"frequency_cm-1": 276, "symmetry": "E", "area_percent_of_strongest": 2, "kinetic_energy_and_motion": "O 94%; turns SiO₄ groups"}, {"frequency_cm-1": 308, "symmetry": "E", "area_percent_of_strongest": 2, "kinetic_energy_and_motion": "O 97%; turns SiO₄ groups"}, {"frequency_cm-1": 355, "symmetry": "A1", "area_percent_of_strongest": 3, "kinetic_energy_and_motion": "Li 50%, O 49%"}, {"frequency_cm-1": 370, "symmetry": "E", "area_percent_of_strongest": 3, "kinetic_energy_and_motion": "Li 68%, O 27%"}, {"frequency_cm-1": 374, "symmetry": "E", "area_percent_of_strongest": 2, "kinetic_energy_and_motion": "Li 64%, O 35%"}, {"frequency_cm-1": 400, "symmetry": "A1", "area_percent_of_strongest": "<1", "kinetic_energy_and_motion": "O 91%; bends SiO₄ groups"}, {"frequency_cm-1": 404, "symmetry": "E", "area_percent_of_strongest": 6, "kinetic_energy_and_motion": "O 48%, Li 45%"}, {"frequency_cm-1": 408, "symmetry": "A1", "area_percent_of_strongest": 2, "kinetic_energy_and_motion": "O 52%, Li 48%"}, {"frequency_cm-1": 410, "symmetry": "E", "area_percent_of_strongest": 11, "kinetic_energy_and_motion": "O 72%, Li 27%; bends SiO₄ groups"}, {"frequency_cm-1": 425, "symmetry": "E", "area_percent_of_strongest": 2, "kinetic_energy_and_motion": "Li 66%, O 29%"}, {"frequency_cm-1": 435, "symmetry": "A1", "area_percent_of_strongest": 3, "kinetic_energy_and_motion": "Li 88%"}, {"frequency_cm-1": 463, "symmetry": "E", "area_percent_of_strongest": 2, "kinetic_energy_and_motion": "O 47%, Li 45%"}, {"frequency_cm-1": 481, "symmetry": "E", "area_percent_of_strongest": "<1", "kinetic_energy_and_motion": "Li 61%, O 31%"}, {"frequency_cm-1": 503, "symmetry": "A1", "area_percent_of_strongest": "<1", "kinetic_energy_and_motion": "O 56%, Li 33%; bends SiO₄ groups"}, {"frequency_cm-1": 518, "symmetry": "E", "area_percent_of_strongest": 1, "kinetic_energy_and_motion": "Li 75%"}, {"frequency_cm-1": 534, "symmetry": "A1", "area_percent_of_strongest": 2, "kinetic_energy_and_motion": "Li 61%, O 26%"}, {"frequency_cm-1": 536, "symmetry": "E", "area_percent_of_strongest": "<1", "kinetic_energy_and_motion": "O 45%, Li 39%, Si 16%; bends SiO₄ groups"}, {"frequency_cm-1": 551, "symmetry": "E", "area_percent_of_strongest": 5, "kinetic_energy_and_motion": "O 58%, Si 21%, Li 20%; bends SiO₄ groups"}, {"frequency_cm-1": 586, "symmetry": "E", "area_percent_of_strongest": 1, "kinetic_energy_and_motion": "O 57%, Li 40%"}, {"frequency_cm-1": 816, "symmetry": "A1", "area_percent_of_strongest": 100, "kinetic_energy_and_motion": "O 99%; stretches Si–O symmetrically"}, {"frequency_cm-1": 820, "symmetry": "E", "area_percent_of_strongest": "<1", "kinetic_energy_and_motion": "O 96%; stretches Si–O symmetrically"}, {"frequency_cm-1": 865, "symmetry": "E", "area_percent_of_strongest": 8, "kinetic_energy_and_motion": "O 57%, Si 42%; stretches Si–O antisymmetrically"}, {"frequency_cm-1": 889, "symmetry": "A1", "area_percent_of_strongest": 3, "kinetic_energy_and_motion": "O 58%, Si 42%; stretches Si–O antisymmetrically"}, {"frequency_cm-1": 898, "symmetry": "E", "area_percent_of_strongest": 1, "kinetic_energy_and_motion": "O 59%, Si 41%; stretches Si–O antisymmetrically"}, {"frequency_cm-1": 965, "symmetry": "E", "area_percent_of_strongest": 15, "kinetic_energy_and_motion": "O 54%, Si 44%; stretches Si–O antisymmetrically"}], "optical_modes_by_where_symmetry_allows_them": {"Raman": "11A1", "infrared": "12A2", "Raman and infrared": "23E"}, "mean_electronic_permittivity": 2.83}, "ground_state": {"method": "r²SCAN", "program": "dft", "energy_above_hull_meV_per_atom": 0, "magnetic_order": "none"}, "notes_on_the_results": {"notes": ["In the vibration at 816 cm⁻¹, with the largest move of an atom taken as 0.1 Å, the first-order changes of length include +0.07 to +0.11 Å for Si–O (1.64 to 1.65 Å long), −0.06 to −0.02 Å for Li–O (1.94 to 2.01 Å long, and changing most at 1.94) and −0.05 to −0.01 Å for Sr–O (2.55 to 2.66 Å long, and changing most at 2.55).", "For the three strongest lines, the sites with at least 15% of the kinetic energy are: O2 (61%) and O1 (38%) in the A1 line at 816 cm⁻¹; O1 (51%) and Si (44%) in the E line at 965 cm⁻¹; O1 (44%), O2 (28%) and Li (27%) in the E line at 410 cm⁻¹. An element's sites are numbered in the structure's order.", "Polar modes are given at their transverse frequencies, with only the Raman area that is scattered within about 15 cm⁻¹ of those. Their longitudinal and oblique waves scatter at other frequencies, up to 977 cm⁻¹, and are left out of the lines, the total and the shares."]}, "run_times": {"this_property": ["r²SCAN DFPT Γ-point phonons, permittivity and Born charges with their ground state (24 atoms, 50 k-points, further k-points of its own for the field's response): 3.2 min on 4 vCPUs (Intel Xeon 6975P-C).", "r²SCAN DFPT Raman tensors and χ⁽²⁾ with their ground state (24 atoms, 18 k-points, 32-point k-mesh for the density and further k-points of its own for the field's response): 47 s on 16 vCPUs (AMD EPYC).", "Together these used 25 vCPU-minutes."]}}